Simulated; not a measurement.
{"formula": "Ba6IrAg3", "space_group": "P2_1/c", "property": "electric field gradients and quadrupole couplings", "method": {"name": "r²SCAN", "program": "dft", "known_error": "These runs use's own PAW data, which differ from the ground state's."}, "notes": ["The gradients are for atoms at rest. Vzz is the tensor's principal value of largest size. A coupling is the size of eQVzz/h, for the isotope's tabulated quadrupole moment Q (Stone, IAEA, INDC(NDS)-0833, 2021). A site's number counts its element's sites in the structure's order.", "Spin–orbit coupling is left out, which can move the gradients at and beside Ir. In our tests it moved some heavy elements' by next to nothing, and Bi's in Bi₂Se₃ by over half."], "caution": "Some of these results are doubtful; see the notes after them.", "values": {"sites": {"Ba1": {"Vzz_1e21_V_per_m2": 3.99, "asymmetry": 0.51, "isotope": "137Ba", "quadrupole_coupling_size_MHz": 22.8, "highest_NQR_line_MHz": 11.9}, "Ba2": {"Vzz_1e21_V_per_m2": -5.95, "asymmetry": 0.46, "isotope": "137Ba", "quadrupole_coupling_size_MHz": 34.0, "highest_NQR_line_MHz": 17.6}, "Ba3": {"Vzz_1e21_V_per_m2": -5.25, "asymmetry": 0.37, "isotope": "137Ba", "quadrupole_coupling_size_MHz": 30.0, "highest_NQR_line_MHz": 15.3}, "Ir": {"Vzz_1e21_V_per_m2": -2.17, "asymmetry": 0.64, "Vzz_axis": "at 69° to its shortest bond (to Ba)", "isotope": "191Ir", "quadrupole_coupling_size_MHz": 42.9, "highest_NQR_line_MHz": 22.8}, "Ag1": {"Vzz_1e21_V_per_m2": -2.02, "asymmetry": 0.62}, "Ag2": {"Vzz_1e21_V_per_m2": -2.97, "asymmetry": 0.86}}}, "structure": {"cell": {"a": 8.019, "b": 8.847, "c": 13.987, "beta": 122.39}, "sites": [["Ba", "4e", 0.0953, 0.0468, 0.2381], ["Ba", "4e", 0.2305, 0.6999, 0.071], ["Ba", "4e", 0.3709, 0.1691, 0.0609], ["Ir", "2a", 0, 0, 0], ["Ag", "2d", 0.5, 0, 0.5], ["Ag", "4e", 0.3073, 0.1065, 0.7589]], "relaxed_in": "r²SCAN", "starting_structure": "a calculated one from the Alexandria database"}, "ground_state": {"method": "r²SCAN", "program": "dft", "energy_above_hull_meV_per_atom": 38, "magnetic_order": "none"}, "notes_on_the_results": {"notes": ["At Ir, a coarser mesh of k-points changes the gradient by 5%.", "By Löwdin's projections in the DFT code, Ir's d orbitals hold 8.33 electrons, and dxy + dx²−y² − (dxz + dyz)/2 − dz² is 0.00, with z along the axis of Vzz. These counts move charge from anions to cations, so they compare only between sites with like neighbours, and to about 0.03 electron. A positive imbalance makes Vzz more positive, but uneven p orbitals, which aren't counted, often outweigh it.", "The gradient at Ir is less sure than the known error says.", "At Ba1, Ba2, Ba3, Ag1 and Ag2, a coarser mesh of k-points may change the gradient by up to a quarter, or by 0.04 × 10²¹ V/m² where it is small.", "Where the asymmetry is near 1, Vzz's sign and axis say little."]}, "run_times": {"this_property": ["r²SCAN single point with electric field gradients (20 atoms, 240 k-points): 2.6 min on 16 vCPUs (Intel Xeon).", "r²SCAN single point with electric field gradients on a coarser k-mesh as a check (20 atoms, 120 k-points): 4.4 min on 4 vCPUs (Intel Xeon).", "r²SCAN single point (20 atoms, 120 k-points): 1.7 min on 16 vCPUs (Intel Xeon).", "Together these used 86 vCPU-minutes."]}}